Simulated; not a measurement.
{"formula": "Lu3Os4Si13", "space_group": "Pm-3n", "property": "Bader charges", "method": {"name": "r²SCAN, with Bader's analysis of the density", "program": "our DFT code", "known_error": "In our tests on over 100 crystals, our DFT code's and VASP's mean charges of an element differed by 0.01 e in the median, and by about 0.3 e at most, in perchlorates, where our DFT code's match a calculation with all the electrons."}, "notes": ["Sites are numbered by element in the order of the structure's list, and are given only where an element's atoms differ by 0.05 e or more.", "A Bader charge is not an oxidation state: in a salt it's usually smaller, and in an alloy it also counts how the atoms share the space.", "Our own script averages the atoms' charges, and gives any maximum of the density on a bond between two like atoms of a non-metal or metalloid to those atoms.", "Electrons between the atoms, as in an electride, count as an atom's unless the density has a maximum there.", "The values leave out spin–orbit coupling."], "values": {"mean_charges_e": {"Lu": 1.75, "Os": -1.94, "Si": 0.19}, "charges_of_unlike_sites_e": {"Si1": -0.3, "Si2": 0.24}, "mean_basin_volumes_Å3": {"Lu": 14.2, "Os": 22.3, "Si": 15.3}}, "structure": {"cell": {"a": 8.719}, "sites": [["Lu", "6c", 0.25, 0, 0.5], ["Os", "8e", 0.25, 0.25, 0.25], ["Si", "2a", 0, 0, 0], ["Si", "24k", 0, 0.1379, 0.2806]], "relaxed_in": "r²SCAN", "starting_structure": "a calculated one from the Materials Project"}, "ground_state": {"method": "r²SCAN", "program": "our DFT code", "energy_above_hull_meV_per_atom": 113, "magnetic_order": "none"}, "run_times": {"this_property": ["Our DFT code, r²SCAN single point with Bader charges (40 atoms, 128 k-points): 55 s on 16 vCPUs (Intel Xeon)."]}}